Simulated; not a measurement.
{"formula": "Sc6Ni7Al16", "space_group": "Fm-3m", "property": "shifts of the vibrations at Γ with pressure", "method": {"name": "harmonic modes at Γ, from force constants by displacements in r²SCAN, in cells with 2% less and more volume, with the shape and atoms relaxed, in the same magnetic order", "program": "The DFT code, with our own scripts for the modes and their slopes", "known_error": "In our only test on a metal, Sb, the slope was nearly twice the measured one, while in 14 insulators without moments, half of 62 measured slopes, all under 10 cm⁻¹ per GPa, were met within 0.4."}, "notes": ["A Grüneisen parameter is −d ln ν/d ln V, and a slope is that times the frequency over the bulk modulus, both at zero pressure and 0 K.", "In our tests, two codes' Grüneisen parameters differed by up to 0.15 for lines above 170 cm⁻¹, and mostly by up to 0.4 for those from 90 to 150, and none under 90 was compared. For a line near 90 cm⁻¹ that pressure softens fast, they were −5.9 and −4.4.", "In our tests on 20 non-magnetic metals in r²SCAN, 1.5 times the k-points along each axis changed the highest line's Grüneisen parameter by 3% or less in 18, and by 10 and 14% in the other two.", "The k-points can move a metal's low modes far: in our tests a denser mesh raised one by half in one metal, and made a large imaginary one real in another."], "caution": "Some of these results are doubtful; see the notes after them.", "structure": {"cell": {"a": 12.036}, "sites": [["Sc", "24e", 0.3034, 0, 0], ["Ni", "4a", 0, 0, 0], ["Ni", "24d", 0, 0.25, 0.25], ["Al", "32f", 0.1191, 0.1191, 0.1191], ["Al", "32f", 0.3328, 0.3328, 0.3328]], "relaxed_in": "r²SCAN", "starting_structure": "a calculated one from the Materials Project"}, "values": {"highest_mode_slope_cm-1_per_GPa": 5.3, "highest_mode_gruneisen_parameter": 1.66, "least_gruneisen_parameter_of_modes_from_50_cm-1": 1.26, "modes": [{"frequency_cm-1": 104, "symmetry": "T2u", "allowed_in": "neither Raman nor infrared", "gruneisen_parameter": 2.4, "slope_cm-1_per_GPa": 2.0, "kinetic_energy_and_motion": "Ni 88%"}, {"frequency_cm-1": 118, "symmetry": "Eg", "allowed_in": "Raman", "gruneisen_parameter": 1.3, "slope_cm-1_per_GPa": 1.3, "kinetic_energy_and_motion": "Sc 85%, Al 15%"}, {"frequency_cm-1": 128, "symmetry": "T2u", "allowed_in": "neither Raman nor infrared", "gruneisen_parameter": 2.3, "slope_cm-1_per_GPa": 2.4, "kinetic_energy_and_motion": "Ni 91%"}, {"frequency_cm-1": 128, "symmetry": "T1u", "allowed_in": "infrared", "gruneisen_parameter": 2.3, "slope_cm-1_per_GPa": 2.4, "kinetic_energy_and_motion": "Ni 83%"}, {"frequency_cm-1": 148, "symmetry": "T1u", "allowed_in": "infrared", "gruneisen_parameter": 1.6, "slope_cm-1_per_GPa": 1.9, "kinetic_energy_and_motion": "Sc 62%, Ni 30%"}, {"frequency_cm-1": 167, "symmetry": "T2g", "allowed_in": "Raman", "gruneisen_parameter": 1.4, "slope_cm-1_per_GPa": 1.9, "kinetic_energy_and_motion": "Sc 58%, Al 42%"}, {"frequency_cm-1": 169, "symmetry": "T1u", "allowed_in": "infrared", "gruneisen_parameter": 2.2, "slope_cm-1_per_GPa": 3.0, "kinetic_energy_and_motion": "Ni 83%"}, {"frequency_cm-1": 185, "symmetry": "T1u", "allowed_in": "infrared", "gruneisen_parameter": 1.77, "slope_cm-1_per_GPa": 2.7, "kinetic_energy_and_motion": "Ni 73%"}, {"frequency_cm-1": 189, "symmetry": "Eu", "allowed_in": "neither Raman nor infrared", "gruneisen_parameter": 1.54, "slope_cm-1_per_GPa": 2.4, "kinetic_energy_and_motion": "Ni 80%, Al 20%"}, {"frequency_cm-1": 193, "symmetry": "A1g", "allowed_in": "Raman", "gruneisen_parameter": 1.74, "slope_cm-1_per_GPa": 2.7, "kinetic_energy_and_motion": "Sc 97%"}, {"frequency_cm-1": 200, "symmetry": "T1g", "allowed_in": "neither Raman nor infrared", "gruneisen_parameter": 1.5, "slope_cm-1_per_GPa": 2.4, "kinetic_energy_and_motion": "Sc 54%, Al 46%"}, {"frequency_cm-1": 212, "symmetry": "T1u", "allowed_in": "infrared", "gruneisen_parameter": 1.56, "slope_cm-1_per_GPa": 2.7, "kinetic_energy_and_motion": "Ni 56%, Sc 31%"}, {"frequency_cm-1": 214, "symmetry": "T2u", "allowed_in": "neither Raman nor infrared", "gruneisen_parameter": 1.56, "slope_cm-1_per_GPa": 2.7, "kinetic_energy_and_motion": "Sc 76%, Al 18%"}, {"frequency_cm-1": 221, "symmetry": "Eu", "allowed_in": "neither Raman nor infrared", "gruneisen_parameter": 1.26, "slope_cm-1_per_GPa": 2.2, "kinetic_energy_and_motion": "Al 92%"}, {"frequency_cm-1": 221, "symmetry": "T1g", "allowed_in": "neither Raman nor infrared", "gruneisen_parameter": 1.45, "slope_cm-1_per_GPa": 2.6, "kinetic_energy_and_motion": "Al 65%, Sc 35%"}, {"frequency_cm-1": 230, "symmetry": "A2u", "allowed_in": "neither Raman nor infrared", "gruneisen_parameter": 2.0, "slope_cm-1_per_GPa": 3.7, "kinetic_energy_and_motion": "Ni 89%"}, {"frequency_cm-1": 238, "symmetry": "T2g", "allowed_in": "Raman", "gruneisen_parameter": 1.69, "slope_cm-1_per_GPa": 3.3, "kinetic_energy_and_motion": "Al 99%"}, {"frequency_cm-1": 259, "symmetry": "A2u", "allowed_in": "neither Raman nor infrared", "gruneisen_parameter": 1.58, "slope_cm-1_per_GPa": 3.3, "kinetic_energy_and_motion": "Al 90%"}, {"frequency_cm-1": 264, "symmetry": "T1u", "allowed_in": "infrared", "gruneisen_parameter": 1.67, "slope_cm-1_per_GPa": 3.6, "kinetic_energy_and_motion": "Al 68%, Ni 18%"}, {"frequency_cm-1": 267, "symmetry": "T2u", "allowed_in": "neither Raman nor infrared", "gruneisen_parameter": 1.7, "slope_cm-1_per_GPa": 3.7, "kinetic_energy_and_motion": "Al 83%"}, {"frequency_cm-1": 271, "symmetry": "Eg", "allowed_in": "Raman", "gruneisen_parameter": 1.66, "slope_cm-1_per_GPa": 3.6, "kinetic_energy_and_motion": "Al 85%"}, {"frequency_cm-1": 274, "symmetry": "A1g", "allowed_in": "Raman", "gruneisen_parameter": 1.33, "slope_cm-1_per_GPa": 3.0, "kinetic_energy_and_motion": "Al 98%"}, {"frequency_cm-1": 280, "symmetry": "T2g", "allowed_in": "Raman", "gruneisen_parameter": 1.47, "slope_cm-1_per_GPa": 3.4, "kinetic_energy_and_motion": "Al 75%, Sc 25%"}, {"frequency_cm-1": 282, "symmetry": "T1u", "allowed_in": "infrared", "gruneisen_parameter": 1.56, "slope_cm-1_per_GPa": 3.6, "kinetic_energy_and_motion": "Al 72%, Sc 25%"}, {"frequency_cm-1": 294, "symmetry": "T2g", "allowed_in": "Raman", "gruneisen_parameter": 1.64, "slope_cm-1_per_GPa": 3.9, "kinetic_energy_and_motion": "Al 85%"}, {"frequency_cm-1": 298, "symmetry": "T1u", "allowed_in": "infrared", "gruneisen_parameter": 1.72, "slope_cm-1_per_GPa": 4.2, "kinetic_energy_and_motion": "Al 81%"}, {"frequency_cm-1": 338, "symmetry": "T1g", "allowed_in": "neither Raman nor infrared", "gruneisen_parameter": 1.52, "slope_cm-1_per_GPa": 4.2, "kinetic_energy_and_motion": "Al 89%"}, {"frequency_cm-1": 340, "symmetry": "A2u", "allowed_in": "neither Raman nor infrared", "gruneisen_parameter": 1.45, "slope_cm-1_per_GPa": 4.0, "kinetic_energy_and_motion": "Al 99%"}, {"frequency_cm-1": 361, "symmetry": "T2u", "allowed_in": "neither Raman nor infrared", "gruneisen_parameter": 1.58, "slope_cm-1_per_GPa": 4.6, "kinetic_energy_and_motion": "Al 84%"}, {"frequency_cm-1": 364, "symmetry": "Eu", "allowed_in": "neither Raman nor infrared", "gruneisen_parameter": 1.67, "slope_cm-1_per_GPa": 5.0, "kinetic_energy_and_motion": "Al 88%"}, {"frequency_cm-1": 371, "symmetry": "Eg", "allowed_in": "Raman", "gruneisen_parameter": 1.5, "slope_cm-1_per_GPa": 4.5, "kinetic_energy_and_motion": "Al 100%"}, {"frequency_cm-1": 379, "symmetry": "A1g", "allowed_in": "Raman", "gruneisen_parameter": 1.56, "slope_cm-1_per_GPa": 4.8, "kinetic_energy_and_motion": "Al 99%"}, {"frequency_cm-1": 386, "symmetry": "T2g", "allowed_in": "Raman", "gruneisen_parameter": 1.52, "slope_cm-1_per_GPa": 4.8, "kinetic_energy_and_motion": "Al 98%"}, {"frequency_cm-1": 390, "symmetry": "T1u", "allowed_in": "infrared", "gruneisen_parameter": 1.66, "slope_cm-1_per_GPa": 5.3, "kinetic_energy_and_motion": "Al 93%"}], "bulk_modulus_GPa": 123}, "ground_state": {"method": "r²SCAN", "program": "dft", "energy_above_hull_meV_per_atom": 12, "magnetic_order": "ferromagnetic", "kind_of_order_is_decided_in_this_method": false}, "notes_on_the_results": {"notes": ["If it's really a metal, free electrons largely hide the infrared lines.", "A separate calculation of its harmonic spectrum, by frozen waves, found no imaginary mode at its own wavevectors.", "The remaining notes are on the crystal's structure and ground state.", "The magnetic order is undecided, since the lowest states are too close to rank with confidence. DFT often gives a metal weak moments that the real one lacks, so this one's may not be real."]}, "run_times": {"this_property": ["r²SCAN relaxation in a fixed cell, 3 runs (29 atoms, 6×6×6 k-mesh, spin-polarised, 3 steps): 34 to 38 s each on 16 vCPUs (AMD EPYC), summing to 1.8 min.", "r²SCAN finite-difference Γ-point phonons with their ground state, 3 runs (29 atoms, 6×6×6 k-mesh, spin-polarised): 12 to 19 min each on 16 vCPUs, summing to 47 min.", "Together these used 13 vCPU-hours."]}}